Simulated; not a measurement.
{"formula": "CaPd5Ga2", "space_group": "Immm", "property": "optical response and colour of a metal", "method": {"name": "r²SCAN", "program": "dft", "known_error": "In our tests on 21 metals, its reflectance near 633 nm missed the measured one by 4 percentage points in the median, but by 19 to 28 in copper, TiN and AuAl₂, and in an earlier test by 38 in VN."}, "notes": ["The spectrum is that of independent particles, without local fields or spin–orbit coupling. The free electrons' damping isn't calculated, but taken as 0.1 eV. The transitions between bands are smeared by 0.1 eV, and their lifetimes, which would smooth peaks and dips, are left out.", "A reflectance is a flat surface's at normal incidence, and the colour is that of its mirror reflection in daylight. They and ε are means over polarisations. The film is free-standing and has that mean ε, and the sunlight is AM1.5G. The sphere is far smaller than the wavelength, and a value for a range is a mean over photon energy.", "The lowest plasmon is taken as the first energy at which ε₁ rises through zero with an ε₂ under 2, or under 5 if that zero is sharp."], "structure": {"cell": {"a": 3.888, "b": 7.051, "c": 10.088}, "sites": [["Ca", "2a", 0, 0, 0], ["Pd", "2d", 0.5, 0, 0.5], ["Pd", "8l", 0, 0.1975, 0.357], ["Ga", "4j", 0.5, 0, 0.2587]], "relaxed_in": "r²SCAN", "starting_structure": "a calculated one from the Alexandria database"}, "values": {"unscreened_plasma_energy_of_free_electrons_eV": 4.59, "least_unscreened_plasma_energy_over_polarisations_eV": 3.59, "polarisation_of_plasmon_and_onset": "along b", "lowest_plasmon_eV": null, "interband_onset_eV": null, "reflectance_percent": {"450 nm": 59, "550 nm": 59, "633 nm": 59, "650 nm": 59}, "permittivity_at_633_nm": {"ε1": -3.8, "ε2": 22}, "interband_ε2": {"0.5 eV": 32, "0.75 eV": 30, "1 eV": 37, "1.25 eV": 27, "1.5 eV": 27, "2 eV": 21, "3 eV": 11, "5 eV": 4.6}, "plasmonic_quality_−ε1/ε2_at_633_nm": 0.18, "colour_CIELAB": {"L*": 81, "a*": 0, "b*": 0, "C*": 0}, "sunlight_absorbed_by_an_opaque_piece_percent": 38, "daylight_through_a_10_nm_film_percent": 22, "width_of_hyperbolic_range_eV": 0.0, "absorption_of_a_small_sphere_in_water_um2_per_um3": {"400 to 700 nm": 16, "700 to 1350 nm": 5.0}, "mean_interband_ε2_from_800_to_2500_nm": 30}, "ground_state": {"method": "r²SCAN", "program": "dft", "energy_above_hull_meV_per_atom": 50, "magnetic_order": "none"}, "notes_on_the_results": {"notes": ["The free electrons' plasma energy is 4.59 eV (4.4 along a, 5.6 along b and 3.6 along c). The plasmon is given for light polarised along b, where the crystal conducts best. That polarisation's ε₁ first rises through zero at 1.54 eV, but with an ε₂ of 18 that is too damped to count as a plasmon. That polarisation has no plasmon up to 24 eV.", "Up to 8 eV, the mean ε₂ of the transitions between bands has a local peak of 40 at 0.9 eV. For light polarised along b, the ε₂ of the transitions between bands is already over 1 at 0.3 eV, the lowest energy that is looked at, so no onset is given.", "At 633 nm, by axis, ε is −7.0 + 21i along a, 0.88 + 27i along b and −5.2 + 17i along c. Depending on the polarisation, it reflects 61% along a, 58% along b and 58% along c, a contrast of 4 points by the unrounded values.", "The absorption of a small sphere of it in water has no strong, clear peak between 0.5 and 5 eV, but rises to 89 μm² per μm³ by 5 eV. The sphere's plasmon needs ε₁ near −3.5 and a small ε₂.", "From 0.51 eV to 1.98 eV, ε₁ is negative for one polarisation and positive for another, and that is the widest of several such stretches. But to count as hyperbolic it has to be larger in size than ε₂ in both, and no such range is 0.05 eV wide. Within that stretch it comes nearest at 0.68 eV, where ε is −2.0 + 22i along a, −58 + 34i along b and 31 + 38i along c."]}, "run_times": {"this_property": ["r²SCAN single point with independent-particle optics (8 atoms, 540 k-points, 270-point k-mesh for the optics, 136 bands, k·p interpolation between the k-points): 65 s on 4 vCPUs (AMD EPYC)."]}}